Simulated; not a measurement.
{"material": "amorphous Si₇₂B₁₂Al₉Y₇ oxide", "family": "silicate glasses and oxynitrides", "design": {"base": "Si", "second": "B", "second_percent": 12, "third": "Al", "third_percent": 9, "fourth": "Y", "fourth_percent": 7, "nitrogen": 0}, "nominal_atomic_percent": {"Al": 3.15, "B": 4.2, "O": 65.03, "Si": 25.17, "Y": 2.45}, "method": "One cell of this glass, which learned potentials quenched from the melt and DFT then relaxed. One cell's values scatter about the glass's. Springs kept the hot anions from pairing. So fast a quench leaves more disorder than a real glass has, and the composition may really crystallise or unmix. VASP then calculated the cells in r²SCAN+rVV10 at one k-point, without spin. A cell counts as relaxed if no force is over 0.15 eV/Å. A learned potential proposes how the ions follow a strain or a field, and directions in which it slides are pinned. That can leave one cell's modulus a fifth too high. The moduli are Voigt's averages, an upper bound. Neighbours are counted within 1.32 times the cation's usual distance to its three nearest anions, and their means are over the cations. The mean bond length averages each kind of bond's median. The formation energy is from the elements' crystals and molecules, whose runs had their own cutoff and k-meshes, with no correction. The electrons' responses are plain r²SCAN's. The spectrum is of independent electrons on a finer mesh, with the empty bands raised by HSE06's shift. Tauc's line is fitted where α is 30,000 to 200,000 per cm, and no gap is given where it ends well below the cells' lowest transitions. The index is at 633 nm, from ε∞ in a finite field, with that spectrum's dispersion.", "check_against_measurements": {"summary": "Against measurements on dense films and bulk glasses of oxides and oxynitrides, this method's mean error, and its root-mean-square error in a change, were: density 1% low and 5% (45 cases); Young's modulus 18% low and 21% (29 cases); index 1% high and 3% (34 cases); dielectric constant κ 3% low and 37% (76 cases); Tauc gap 13% low and 23% (31 cases, and 1 with no value). Over amorphous materials of all sorts, they were 1% high and 2% for 50 bond lengths, and 1% high and 13% for 53 coordination numbers. No formation energy or thermal conductivity was compared.", "properties": {"density": {"bar": "met", "least_change_taken_as_resolved": "12%"}, "Young's modulus": {"bar": "missed, with an error in a change of 21% (23% among films), against a bar of 11% and 64% for predicting no change", "least_change_taken_as_resolved": "26%"}, "refractive index": {"bar": "missed, with an error in a change of 4.1% among films, against a bar of 3.5% and 19% for predicting no change", "least_change_taken_as_resolved": "7%"}, "dielectric constant κ": {"bar": "missed, with an error in a change of 37% (45% among films), against a bar of 15% and 90% for predicting no change", "least_change_taken_as_resolved": "45%"}, "Tauc gap": {"bar": "missed, with an error in a change of 23%, against a bar of 9% and 39% for predicting no change", "least_change_taken_as_resolved": "26%"}, "mean bond length": {"bar": "missed, with an error in a change of 2.7% among films, against a bar of 2% and 22% for predicting no change", "least_change_taken_as_resolved": "4%"}, "mean coordination number": {"bar": "missed, with an error in a change of 13% (15% among films), against a bar of 10% and 69% for predicting no change", "least_change_taken_as_resolved": "17%"}}}, "atoms_in_the_cell": {"Al": 3, "B": 5, "O": 67, "Si": 26, "Y": 2}, "density_g_per_cm3": 2.376, "youngs_modulus_gpa": 51.262, "mean_coordination": 3.944, "mean_bond_length_angstrom": 1.664, "formation_energy_ev_per_atom": -2.971, "bulk_modulus_gpa": 29.322, "shear_modulus_gpa": 21.207, "failures": [], "structure_from_the_learned_potential": {"cubic_cell_side_angstrom": 11.387, "positions_angstrom": {"Al": [[5.331, 5.531, 0.284], [8.678, 8.209, 5.209], [8.275, 4.964, 7.518]], "B": [[9.899, 0.075, 7.875], [0.778, 9.067, 1.903], [9.901, 5.675, 5.446], [3.22, 0.184, 4.355], [1.147, 1.028, 9.466]], "O": [[6.415, 4.583, 10.706], [10.962, 0.112, 6.931], [2.107, 1.152, 8.531], [5.16, 6.103, 4.566], [5.026, 7.971, 2.829], [2.195, 0.983, 4.715], [2.08, 4.124, 4.614], [6.376, 1.382, 3.073], [0.961, 11.229, 10.097], [4.669, 10.529, 7.431], [3.301, 10.295, 11.113], [0.869, 9.798, 0.787], [7.335, 2.125, 9.966], [1.976, 10.395, 7.087], [7.28, 8.382, 1.468], [10.739, 2.726, 3.156], [2.554, 5.854, 6.614], [5.49, 7.168, 11.188], [9.73, 5.622, 6.748], [2.225, 2.696, 0.25], [4.888, 2.542, 11.136], [8.48, 5.637, 9.124], [5.047, 6.435, 7.221], [2.745, 7.336, 0.257], [9.356, 9.685, 4.523], [0.41, 2.121, 9.839], [7.971, 7.898, 10.514], [3.2, 3.449, 9.315], [9.519, 5.126, 2.335], [0.941, 6.112, 10.211], [1.53, 8.717, 9.87], [3.409, 8.339, 6.66], [9.336, 1.232, 8.262], [11.333, 1.538, 0.951], [7.108, 5.318, 6.231], [8.862, 1.19, 2.016], [4.514, 4.178, 6.031], [4.402, 1.773, 7.6], [9.484, 10.279, 8.397], [10.919, 0.169, 3.214], [2.232, 3.185, 6.894], [7.514, 7.961, 3.882], [10.28, 4.472, 4.8], [11.264, 4.06, 0.127], [9.942, 6.423, 11.338], [6.205, 10.243, 3.13], [6.795, 0.791, 7.806], [1.768, 8.332, 2.448], [3.19, 6.172, 2.691], [3.94, 0.442, 3.212], [7.96, 3.273, 7.668], [3.151, 6.928, 8.96], [5.245, 0.134, 1.011], [9.681, 6.81, 4.641], [0.569, 10.001, 4.896], [4.972, 0.321, 9.712], [11.184, 8.841, 7.053], [8.56, 8.326, 6.904], [8.202, 3.202, 3.514], [0.714, 6.199, 1.463], [5.984, 9.649, 10.846], [10.907, 9.018, 2.571], [3.708, 4.883, 0.078], [5.686, 5.527, 2.017], [10.061, 7.773, 9.091], [3.626, 10.451, 5.048], [7.159, 2.853, 1.06]], "Si": [[9.052, 6.846, 9.942], [7.845, 1.9, 8.428], [4.855, 10.789, 11.016], [3.524, 6.912, 7.39], [2.126, 7.229, 10.143], [6.45, 8.686, 2.887], [7.599, 2.169, 2.411], [1.745, 10.015, 10.8], [6.464, 3.024, 10.997], [3.443, 9.937, 6.563], [0.628, 2.639, 11.355], [10.434, 1.363, 2.256], [5.403, 0.179, 2.612], [2.182, 6.93, 1.718], [9.773, 8.758, 7.863], [5.246, 0.486, 8.129], [10.729, 10.08, 3.857], [3.53, 3.406, 10.918], [9.625, 3.963, 3.403], [6.615, 8.245, 11.29], [3.022, 2.414, 8.11], [0.021, 5.657, 0.075], [2.908, 4.417, 5.946], [5.555, 5.469, 6.007], [0.504, 10.179, 6.512], [4.784, 6.357, 3.032]], "Y": [[0.854, 2.509, 5.062], [9.229, 7.165, 2.364]]}}, "structure_relaxed_by_dft": {"cubic_cell_side_angstrom": 11.391, "positions_angstrom": {"Al": [[5.293, 5.536, 0.321], [8.678, 8.228, 5.209], [8.321, 4.953, 7.493]], "B": [[9.897, 0.023, 7.937], [0.8, 9.115, 1.925], [9.925, 5.708, 5.434], [3.204, 0.167, 4.323], [1.123, 1.044, 9.459]], "O": [[6.407, 4.631, 10.738], [10.971, 0.066, 7.006], [2.06, 1.187, 8.499], [5.14, 6.15, 4.608], [5.027, 7.965, 2.823], [2.187, 0.981, 4.686], [2.134, 4.148, 4.586], [6.355, 1.39, 3.033], [0.968, 11.241, 10.082], [4.695, 10.54, 7.384], [3.308, 10.285, 11.072], [0.905, 9.857, 0.819], [7.331, 2.194, 9.917], [1.994, 10.371, 7.112], [7.281, 8.378, 1.453], [10.726, 2.747, 3.143], [2.577, 5.856, 6.623], [5.433, 7.181, 11.262], [9.763, 5.656, 6.741], [2.239, 2.664, 0.224], [4.906, 2.559, 11.124], [8.514, 5.568, 9.12], [5.06, 6.413, 7.273], [2.722, 7.339, 0.283], [9.365, 9.709, 4.551], [0.378, 2.131, 9.856], [7.914, 7.808, 10.489], [3.209, 3.451, 9.297], [9.505, 5.15, 2.333], [0.937, 6.092, 10.246], [1.487, 8.71, 9.909], [3.448, 8.331, 6.666], [9.33, 1.175, 8.337], [11.367, 1.521, 0.98], [7.139, 5.342, 6.227], [8.865, 1.182, 2.025], [4.546, 4.188, 6.036], [4.384, 1.766, 7.573], [9.484, 10.224, 8.445], [10.929, 0.199, 3.263], [2.25, 3.199, 6.861], [7.523, 7.986, 3.878], [10.276, 4.494, 4.787], [11.296, 4.054, 0.201], [9.928, 6.4, 11.353], [6.193, 10.248, 3.094], [6.801, 0.817, 7.774], [1.781, 8.368, 2.478], [3.162, 6.184, 2.727], [3.923, 0.42, 3.176], [8.046, 3.252, 7.593], [3.132, 6.94, 8.978], [5.24, 0.125, 0.971], [9.705, 6.844, 4.626], [0.573, 10.007, 4.931], [4.986, 0.319, 9.68], [11.195, 8.811, 7.079], [8.563, 8.3, 6.909], [8.193, 3.205, 3.506], [0.673, 6.26, 1.493], [5.989, 9.636, 10.813], [10.927, 9.061, 2.589], [3.685, 4.881, 0.068], [5.637, 5.491, 2.054], [10.051, 7.734, 9.116], [3.594, 10.435, 5.026], [7.196, 2.855, 1.029]], "Si": [[9.043, 6.791, 9.95], [7.869, 1.907, 8.402], [4.861, 10.782, 10.98], [3.537, 6.913, 7.416], [2.107, 7.227, 10.169], [6.452, 8.689, 2.874], [7.594, 2.17, 2.395], [1.737, 10.029, 10.803], [6.479, 3.06, 10.985], [3.452, 9.929, 6.55], [0.634, 2.626, 11.375], [10.437, 1.361, 2.266], [5.39, 0.177, 2.573], [2.164, 6.959, 1.753], [9.776, 8.716, 7.881], [5.255, 0.493, 8.097], [10.741, 10.105, 3.89], [3.532, 3.402, 10.905], [9.61, 3.979, 3.397], [6.595, 8.229, 11.292], [3.012, 2.419, 8.088], [0.01, 5.655, 0.108], [2.94, 4.43, 5.938], [5.579, 5.485, 6.029], [0.511, 10.16, 6.553], [4.761, 6.359, 3.064]], "Y": [[0.893, 2.544, 4.984], [9.27, 7.192, 2.354]]}}, "run_times": ["melt and quench on the learned potential PET-MAD-S 1.6 (with VASP's single points, to correct its pressure), 6 runs (100 to 103 atoms): 4,561 to 7,177 s each on 4 vCPUs (AMD EPYC, Intel Xeon).", "r²SCAN+rVV10 relaxation in VASP, 6 runs (100 to 103 atoms): 313 to 926 s each on 16 vCPUs (AMD EPYC).", "r²SCAN response to a field in VASP, 4 runs (100 to 103 atoms): 845 to 1,879 s each on 16 vCPUs (AMD EPYC, Intel Xeon).", "r²SCAN+rVV10 force constants in VASP, 4 runs (100 to 103 atoms): 627 to 889 s each on 16 vCPUs (AMD EPYC).", "r²SCAN+rVV10 elastic constants in VASP, 6 runs (100 to 103 atoms): 819 to 2,569 s each on 16 vCPUs (AMD EPYC, Intel Xeon).", "HSE06 levels in VASP, 4 runs (100 to 103 atoms): 186 to 209 s each on 16 vCPUs (AMD EPYC).", "r²SCAN optical spectrum in VASP, 4 runs (100 to 103 atoms): 501 to 785 s each on 16 vCPUs (AMD EPYC).", "r²SCAN response to a field in VASP (again, by damped steps, as the Born charges had missed their sum rule) (103 atoms): 2,459 s on 16 vCPUs (AMD EPYC)."]}